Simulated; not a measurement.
{"material": "amorphous SiO₂/largely crystalline HfO₂ with an oxide layer of 75% Y and 25% Li", "family": "dipole layers between amorphous silica and largely crystalline hafnia", "design": {"dopant": "Li", "codopant": "Y", "share": 75}, "added_cations_1e14_per_cm2": {"Li": 1.81, "Y": 5.44}, "method": "Learned potentials made this structure. NEP89 quenched the two films, and PET-MAD relaxed them, and then, with every mass set to 25 u, melted the middle of the stack at 5000 K, held it at 3200 K for 4.5 ps, cooled it to 1400 K in 9 ps and then to 100 K, and relaxed it. r²SCAN at 500 eV (PAW, Γ point, dipole correction) then relaxed it for up to 12 steps, towards 0.12 eV/Å. Atoms tagged 0 stayed where the potentials put them, and those tagged 2 moved as one body. The undoped stacks' and crystalline oxides' values were calculated beforehand in the DFT code, with the same PAW files. A threshold shift is the vacuum step of a blank, which is the same stack with a layer of HfO₂, less this stack's.", "check_against_measurements": "This method missed its check: for six elements, differences between mean shifts were 0.32 V off, where 0.25 was allowed and predicting no change gives 0.44. That supports a large change's direction, and not its size. The other quantities are unchecked. No measured shift was compared for Li. Measured with Y alone, in other stacks: −0.14 V for 0.1 nm of its oxide, and −0.22 V for 0.7 nm (Zheng et al., IEEE Transactions on Electron Devices, 2022).", "limits": "There is no silicon channel, gate metal or fixed charge, and the layer was put at the interface by hand. The potentials have no explicit long-range electrostatics. PET-MAD's energies favour large dipoles more than r²SCAN's do, so it probably exaggerates differences between layers. The slab's free faces can set its gap. The melt's height is fixed by an assumed volume for each oxide, which the added thickness mostly repeats.", "note": "This is one small glass. Its step scatters from glass to glass by 0.6 to 1.2 V, depending on the layer, so only the mean of many is a prediction. A state's shares are as the DFT code divides it among the atoms, and another division would give other shares.", "zero_of_the_shifts": "The blank only adds HfO₂ to HfO₂, which should shift nothing, yet its vacuum step lies 0.26 ± 0.05 V from that of the stack with no layer, for an unknown cause. So the zero of these shifts is unsure by about that much, and those from the blank were mostly more negative than the measured ones.", "threshold_shift_of_all_cells_V": {"mean": -0.529, "standard_error": 0.073, "cells": 128, "mean_from_the_stack_with_no_layer": -0.265}, "r2SCAN": {"vacuum_step_hafnia_less_silica_eV": -1.125, "slab_gap_eV": 4.402, "highest_filled_state_shares": {"O": 0.94, "Si": 0.0, "Hf": 0.04, "Y": 0.01, "Li": 0.0}, "lowest_empty_state_shares": {"O": 0.41, "Si": 0.0, "Hf": 0.58, "Y": 0.01, "Li": 0.0}, "threshold_shift_V": -0.164, "largest_force_left_eV_per_angstrom": 0.106, "dopants": {"Li": {"effective_coordination_number": 4.3, "oxygen_bond_angstrom": 2.047, "share_of_its_oxygens_on_Si": 0.22, "share_of_its_oxygens_on_Hf": 0.89}, "Y": {"effective_coordination_number": 5.69, "oxygen_bond_angstrom": 2.269, "share_of_its_oxygens_on_Si": 0.4, "share_of_its_oxygens_on_Hf": 0.67}}, "Si_O_Si_bridges": 42, "oxygens_on_one_Si": 12, "O_O_bonds": 0}, "structure_from_the_learned_potentials": {"cell_angstrom": [10.5, 10.5, 29.0], "elements": "O O O Si O Si Si Si Si O O O Si O O Si O O Si O Si O O Si O Si O Si O Si O O O O O Si O O Si O Si O O O O O O Si O O O O O O O Si O Si Si Si Si O Si O O O O O Si O O O O Hf O Hf Hf O O O O O O O O O Hf Hf O O O Hf O Hf O O O O Hf O Hf O O O Hf O Hf Hf O O O O Hf Hf Hf O Hf Hf O Hf O O O Hf Hf Hf O O O Hf O Hf O O O O O O O O Hf O O O Y O O O Y Y Y O O Y O O Li O O O Li Y", "tags": "101001111001011111000011000010001111110101010010000100011110101101010100221221221222211121211122222122112111212212211112111122121221112121111222111111111111111111", "positions_angstrom": [[2.593, 5.357, 10.505], [8.64, 5.703, 7.654], [2.291, 9.839, 9.224], [5.654, 4.928, 6.845], [6.681, 10.021, 8.954], [6.215, 1.047, 9.2], [0.757, 2.442, 11.082], [2.239, 6.548, 11.599], [1.533, 4.765, 9.396], [6.353, 4.644, 8.291], [8.553, 8.902, 7.536], [1.705, 2.459, 12.353], [1.719, 0.686, 8.635], [6.768, 8.864, 15.471], [8.418, 6.119, 11.94], [7.343, 7.781, 14.365], [5.198, 0.965, 10.468], [9.76, 1.774, 11.356], [2.967, 1.622, 6.066], [2.766, 3.223, 5.755], [8.082, 9.222, 9.034], [2.188, 3.916, 8.124], [7.979, 7.942, 10.038], [10.354, 2.916, 15.707], [8.873, 7.211, 5.507], [7.969, 4.474, 8.501], [9.904, 9.843, 5.495], [2.728, 4.519, 6.709], [9.039, 3.879, 12.781], [0.227, 0.651, 6.036], [0.451, 7.987, 6.877], [4.494, 1.259, 5.573], [6.618, 3.99, 12.22], [9.054, 10.204, 9.924], [8.276, 4.435, 10.068], [2.748, 8.355, 9.462], [1.41, 1.568, 9.898], [6.03, 6.92, 11.389], [8.563, 2.838, 6.113], [9.882, 2.958, 17.338], [8.208, 5.837, 6.084], [7.536, 1.821, 9.762], [2.876, 1.287, 7.66], [5.164, 1.21, 13.184], [8.455, 3.114, 7.727], [5.592, 3.574, 5.979], [1.195, 6.189, 12.725], [9.53, 8.482, 6.323], [0.432, 0.506, 7.652], [6.58, 5.996, 6.036], [1.726, 0.815, 5.374], [1.778, 7.794, 10.64], [4.114, 5.325, 6.97], [0.811, 6.047, 8.663], [7.326, 1.817, 5.698], [7.555, 7.429, 11.509], [5.245, 9.342, 12.1], [5.694, 0.403, 11.934], [4.769, 7.927, 11.464], [1.43, 6.865, 7.411], [8.512, 0.986, 10.761], [1.761, 5.754, 6.26], [8.027, 4.505, 11.669], [0.52, 3.875, 10.291], [8.563, 4.352, 5.428], [1.886, 3.308, 18.01], [5.712, 1.647, 7.812], [4.273, 8.256, 9.971], [5.797, 2.002, 6.241], [7.406, 0.661, 12.005], [2.737, 7.598, 8.041], [9.898, 2.016, 5.732], [8.246, 3.082, 21.812], [9.719, 10.081, 23.197], [9.423, 10.062, 17.702], [9.721, 3.081, 23.197], [1.882, 8.331, 22.094], [1.559, 10.008, 17.878], [0.515, 4.829, 23.565], [2.995, 6.581, 21.809], [4.443, 4.817, 19.696], [5.716, 6.583, 21.616], [8.574, 1.332, 23.626], [3.323, 4.831, 23.624], [8.244, 6.584, 21.813], [4.738, 3.518, 14.4], [0.457, 3.059, 19.401], [5.532, 3.343, 16.171], [0.514, 8.332, 23.568], [1.334, 2.52, 15.316], [5.715, 10.081, 21.616], [0.14, 10.192, 19.364], [1.642, 4.916, 19.958], [5.247, 6.815, 16.231], [0.468, 3.08, 21.609], [5.763, 1.331, 23.572], [2.997, 3.081, 21.809], [8.574, 8.333, 23.626], [4.469, 3.08, 23.199], [9.597, 1.518, 19.443], [7.132, 1.332, 22.101], [3.322, 1.332, 23.622], [7.66, 8.363, 12.838], [4.42, 3.098, 17.835], [7.134, 4.832, 22.099], [9.975, 4.532, 15.562], [0.208, 6.478, 19.367], [5.691, 10.323, 19.564], [0.466, 10.08, 21.61], [1.71, 6.544, 17.886], [0.466, 6.582, 21.61], [8.575, 4.834, 23.625], [2.713, 8.37, 18.108], [7.13, 8.332, 22.102], [1.884, 4.829, 22.094], [6.954, 4.784, 20.038], [8.594, 4.748, 17.208], [5.27, 10.176, 16.259], [7.134, 3.249, 18.023], [4.466, 10.081, 23.2], [8.705, 7.124, 14.886], [4.094, 8.422, 16.119], [7.212, 4.306, 15.668], [5.819, 6.409, 19.539], [1.883, 1.332, 22.093], [9.72, 6.582, 23.197], [6.664, 8.323, 19.848], [5.764, 4.83, 23.57], [4.238, 9.853, 18.185], [4.467, 6.58, 23.2], [5.718, 3.08, 21.615], [3.044, 4.934, 18.257], [9.597, 4.615, 19.296], [4.443, 1.398, 19.7], [3.322, 8.331, 23.622], [1.852, 8.298, 19.911], [0.514, 1.332, 23.565], [1.597, 1.306, 19.917], [3.654, 7.072, 12.28], [6.948, 1.402, 19.984], [5.622, 3.082, 19.506], [2.994, 10.081, 21.81], [8.243, 10.082, 21.813], [5.762, 8.331, 23.575], [2.927, 1.325, 18.03], [9.12, 1.986, 15.157], [4.198, 5.196, 16.465], [6.747, 6.457, 17.621], [7.335, 2.472, 13.8], [8.277, 1.319, 17.314], [8.241, 8.317, 17.913], [3.822, 1.0, 15.927], [9.73, 8.285, 19.585], [3.089, 2.13, 14.022], [6.086, 6.693, 14.382], [6.685, 10.209, 17.779], [5.439, 5.067, 13.271], [9.441, 6.495, 17.684], [4.272, 7.021, 18.41], [6.449, 1.505, 15.792], [8.31, 3.142, 19.846], [9.909, 5.712, 13.738]]}, "structure_after_r2SCAN": {"cell_angstrom": [10.5, 10.5, 29.0], "elements": "O O O Si O Si Si Si Si O O O Si O O Si O O Si O Si O O Si O Si O Si O Si O O O O O Si O O Si O Si O O O O O O Si O O O O O O O Si O Si Si Si Si O Si O O O O O Si O O O O Hf O Hf Hf O O O O O O O O O Hf Hf O O O Hf O Hf O O O O Hf O Hf O O O Hf O Hf Hf O O O O Hf Hf Hf O Hf Hf O Hf O O O Hf Hf Hf O O O Hf O Hf O O O O O O O O Hf O O O Y O O O Y Y Y O O Y O O Li O O O Li Y", "tags": "101001111001011111000011000010001111110101010010000100011110101101010100221221221222211121211122222122112111212212211112111122121221112121111222111111111111111111", "positions_angstrom": [[2.667, 5.355, 10.45], [8.64, 5.703, 7.654], [2.311, 9.854, 9.238], [5.654, 4.928, 6.845], [6.681, 10.021, 8.954], [6.223, 1.054, 9.2], [0.751, 2.474, 11.064], [2.361, 6.538, 11.559], [1.557, 4.777, 9.386], [6.353, 4.644, 8.291], [8.553, 8.902, 7.536], [1.733, 2.483, 12.297], [1.719, 0.686, 8.635], [6.881, 9.212, 15.186], [8.538, 6.215, 11.866], [7.486, 8.063, 14.185], [5.224, 1.008, 10.488], [9.745, 1.82, 11.357], [2.967, 1.622, 6.066], [2.766, 3.223, 5.755], [8.082, 9.222, 9.034], [2.188, 3.916, 8.124], [8.023, 7.879, 9.91], [10.535, 3.202, 15.599], [8.873, 7.211, 5.507], [7.969, 4.474, 8.501], [9.904, 9.843, 5.495], [2.728, 4.519, 6.709], [9.26, 4.032, 12.721], [0.227, 0.651, 6.036], [0.451, 7.987, 6.877], [4.494, 1.259, 5.573], [6.81, 4.062, 12.164], [9.038, 10.189, 9.959], [8.38, 4.467, 10.03], [2.796, 8.373, 9.446], [1.357, 1.575, 9.875], [6.123, 6.958, 11.342], [8.563, 2.838, 6.113], [10.044, 3.288, 17.206], [8.208, 5.837, 6.084], [7.557, 1.823, 9.73], [2.876, 1.287, 7.66], [5.185, 1.189, 13.236], [8.455, 3.114, 7.727], [5.592, 3.574, 5.979], [1.364, 6.171, 12.714], [9.53, 8.482, 6.323], [0.432, 0.506, 7.652], [6.58, 5.996, 6.036], [1.726, 0.815, 5.374], [1.862, 7.793, 10.639], [4.114, 5.325, 6.97], [0.811, 6.047, 8.663], [7.326, 1.817, 5.698], [7.644, 7.481, 11.412], [5.318, 9.367, 12.068], [5.729, 0.446, 11.952], [4.856, 7.96, 11.415], [1.43, 6.865, 7.411], [8.518, 1.005, 10.753], [1.761, 5.754, 6.26], [8.211, 4.592, 11.625], [0.54, 3.909, 10.287], [8.563, 4.352, 5.428], [2.066, 3.7, 17.778], [5.712, 1.647, 7.812], [4.334, 8.285, 9.93], [5.797, 2.002, 6.241], [7.421, 0.729, 12.006], [2.737, 7.598, 8.041], [9.898, 2.016, 5.732], [8.443, 3.476, 21.545], [9.917, 10.475, 22.93], [9.612, 10.442, 17.48], [9.919, 3.475, 22.93], [2.08, 8.725, 21.826], [1.74, 10.39, 17.613], [0.713, 5.223, 23.297], [3.193, 6.975, 21.542], [4.638, 5.218, 19.421], [5.914, 6.977, 21.348], [8.772, 1.727, 23.358], [3.52, 5.225, 23.356], [8.441, 6.978, 21.546], [4.862, 3.784, 14.181], [0.632, 3.433, 19.16], [5.717, 3.778, 15.919], [0.712, 8.726, 23.3], [1.51, 2.78, 15.239], [5.913, 10.476, 21.349], [0.346, 10.563, 19.121], [1.853, 5.319, 19.696], [5.384, 7.221, 16.036], [0.666, 3.475, 21.342], [5.961, 1.725, 23.305], [3.195, 3.476, 21.541], [8.772, 8.728, 23.358], [4.667, 3.474, 22.932], [9.789, 1.873, 19.262], [7.33, 1.727, 21.834], [3.519, 1.726, 23.355], [7.819, 8.533, 12.625], [4.594, 3.487, 17.574], [7.332, 5.226, 21.832], [10.184, 4.82, 15.434], [0.423, 6.867, 19.108], [5.888, 10.697, 19.294], [0.664, 10.474, 21.343], [1.917, 6.932, 17.605], [0.664, 6.976, 21.343], [8.773, 5.228, 23.357], [2.893, 8.769, 17.811], [7.328, 8.727, 21.835], [2.082, 5.224, 21.826], [7.15, 5.187, 19.778], [8.75, 5.132, 17.012], [5.421, 10.552, 15.987], [7.304, 3.672, 17.787], [4.664, 10.475, 22.933], [8.844, 7.46, 14.772], [4.204, 8.803, 15.861], [7.453, 4.61, 15.388], [6.02, 6.796, 19.28], [2.081, 1.726, 21.826], [9.917, 6.976, 22.929], [6.873, 8.704, 19.587], [5.961, 5.225, 23.302], [4.419, 10.225, 17.946], [4.664, 6.974, 22.932], [5.916, 3.475, 21.348], [3.219, 5.304, 17.998], [9.794, 5.004, 19.081], [4.647, 1.783, 19.437], [3.519, 8.725, 23.354], [2.056, 8.684, 19.639], [0.712, 1.726, 23.297], [1.797, 1.689, 19.66], [3.778, 7.062, 12.226], [7.152, 1.782, 19.682], [5.793, 3.472, 19.242], [3.192, 10.476, 21.542], [8.441, 10.476, 21.545], [5.96, 8.725, 23.307], [3.108, 1.71, 17.787], [9.316, 2.244, 15.068], [4.384, 5.581, 16.201], [6.954, 6.778, 17.356], [7.597, 2.627, 13.722], [8.414, 1.678, 17.203], [8.453, 8.682, 17.662], [3.927, 1.302, 15.741], [9.935, 8.662, 19.336], [3.214, 2.36, 13.891], [6.248, 6.969, 14.207], [6.864, 10.526, 17.507], [5.583, 5.258, 13.069], [9.654, 6.863, 17.453], [4.495, 7.438, 18.128], [6.592, 1.881, 15.638], [8.496, 3.529, 19.614], [10.016, 5.963, 13.65]]}, "run_times": ["melt and quench of 2 cells with the learned potential PET-MAD, 64 runs (162 atoms): 1,920 to 5,790 s each on 4 vCPUs (AMD EPYC, Intel Xeon).", "r²SCAN relaxation, 128 runs (162 atoms): 92 to 1,271 s each on 16 vCPUs (AMD EPYC, Intel Xeon).", "HSE06 single point, 4 runs (162 atoms): 438 to 804 s each on 16 vCPUs (AMD EPYC, Intel Xeon)."]}